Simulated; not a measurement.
{"formula": "Sc4Ni3Zn", "space_group": "P4/mmm", "property": "electric field gradients and quadrupole couplings", "method": {"name": "r²SCAN", "program": "our DFT code", "known_error": "In our tests on 74 crystals, 83 quadrupole couplings of various elements lay typically 10% from the measured ones, and within 25% four times in five, though small ones can be far off."}, "notes": ["The gradients are for atoms at rest. Vzz is the tensor's principal value of largest size. A coupling is the size of eQVzz/h, for the isotope's tabulated quadrupole moment Q (Stone, IAEA, INDC(NDS)-0833, 2021). A site's number counts its element's sites in the structure's order."], "caution": "Some of these results are doubtful; see the notes after them.", "values": {"sites": {"Sc": {"Vzz_1e21_V_per_m2": 0.29, "asymmetry": 0.13, "Vzz_axis": "at right angles to c", "isotope": "45Sc", "quadrupole_coupling_size_MHz": 1.56, "highest_NQR_line_MHz": 0.333}, "Ni1": {"Vzz_1e21_V_per_m2": 0.26, "asymmetry": 0.0, "isotope": "61Ni", "quadrupole_coupling_size_MHz": 1.01, "highest_NQR_line_MHz": 0.507}, "Ni2": {"Vzz_1e21_V_per_m2": 0.69, "asymmetry": 0.0, "isotope": "61Ni", "quadrupole_coupling_size_MHz": 2.72, "highest_NQR_line_MHz": 1.36}, "Ni3": {"Vzz_1e21_V_per_m2": -0.52, "asymmetry": 0.0, "isotope": "61Ni", "quadrupole_coupling_size_MHz": 2.05, "highest_NQR_line_MHz": 1.02}, "Zn": {"Vzz_1e21_V_per_m2": null}}}, "structure": {"cell": {"a": 4.491, "c": 6.452}, "sites": [["Sc", "4i", 0, 0.5, 0.2418], ["Ni", "1a", 0, 0, 0], ["Ni", "1b", 0, 0, 0.5], ["Ni", "1c", 0.5, 0.5, 0], ["Zn", "1d", 0.5, 0.5, 0.5]], "relaxed_in": "r²SCAN", "starting_structure": "a calculated one from the Alexandria database"}, "ground_state": {"method": "r²SCAN", "program": "our DFT code", "energy_above_hull_meV_per_atom": 19, "magnetic_order": "none"}, "notes_on_the_results": {"notes": ["In 10²¹ V/m², Vzz comes out as −0.19 (asymmetry 0.00) at Zn. That isn't given as a value, since it changes much with the k-points.", "At Sc, a coarser mesh of k-points changes the gradient by 9%.", "Among the atoms of Sc, Vzz lies along 2 different directions.", "The gradient at Ni1, Ni2 and Ni3 is less sure than the known error says. In our repeats of gradients over 0.3 × 10²¹ V/m² that passed our other checks, our DFT code's and VASP's sizes differed by over a quarter at 17 of 48 sites of Ni and 12 of 44 of Ir, against 4% of all others.", "At Ni1, Ni2 and Ni3, a coarser mesh of k-points may change the gradient by up to a quarter, or by 0.04 × 10²¹ V/m² where it is small."]}, "run_times": {"this_property": ["Our DFT code, r²SCAN single point with electric field gradients (8 atoms, 2,916 k-points): 17 s on 16 vCPUs (AMD EPYC).", "Our DFT code, r²SCAN single point with electric field gradients (8 atoms, 1,372 k-points): 30 s on 4 vCPUs (AMD EPYC).", "Together these used 6.5 vCPU-minutes."]}}